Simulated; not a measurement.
{"formula": "ScGa2AlS6", "space_group": "C2/c", "property": "band gap", "method": {"name": "HSE06, without phonons or spin–orbit coupling, but for the values that name the coupling", "program": "dft", "known_error": "In our tests on 150 semiconductors to which it gave 1 to 4 eV, HSE06 missed the measured gap by 0.3 eV on average, and was up to about 1 eV too narrow in ionic ones."}, "notes": ["HSE06's band edges were sought on its k-mesh, at points where the ground state's bands lie at or near their edges, and where its own levels pointed to a narrower gap. So a place that symmetry doesn't fix is usually taken from those bands, and is only rough.", "Coordinates of k are in the reciprocal axes of the conventional cell."], "values": {"band_gap_eV": 2.31, "gap_type": "indirect", "valence_top_at": "zone-boundary point k = (1, 0, 0)", "conduction_bottom_at": "near k = (0.28, 0.02, −0.47)", "least_direct_gap_eV": 2.55, "least_direct_gap_at": "near k = (0.21, 0, −0.37)", "band_gap_with_spin_orbit_eV": 2.31}, "structure": {"cell": {"a": 11.756, "b": 10.993, "c": 6.317, "beta": 100.45}, "sites": [["Sc", "4e", 0, 0.094, 0.25], ["Ga", "8f", 0.1812, 0.4101, 0.2954], ["Al", "4e", 0, 0.7328, 0.25], ["S", "8f", 0.1162, 0.0945, 0.6376], ["S", "8f", 0.1201, 0.2468, 0.0925], ["S", "8f", 0.13, 0.4111, 0.6266]], "relaxed_in": "r²SCAN", "starting_structure": "a calculated one from the Alexandria database"}, "ground_state": {"method": "r²SCAN", "program": "dft", "energy_above_hull_meV_per_atom": 51, "band_gap_eV": 1.58, "magnetic_order": "none"}, "notes_on_the_results": {"notes": ["Spin–orbit coupling doesn't change the gap in r²SCAN on this structure, and so is taken not to change HSE06's."]}, "run_times": {"this_property": ["HSE06 single point with band energies (20 atoms, 30 k-points, bands at 5 k-points): 42 s on 16 vCPUs (AMD EPYC).", "r²SCAN+SOC single point with band energies (20 atoms, 30 k-points, with a search for the band edges over many further k-points): 25 s on 16 vCPUs (AMD EPYC).", "Together these used 18 vCPU-minutes.", "Of these, the runs added for a study of the band edges with spin–orbit coupling (methods run: r²SCAN+SOC) used 6.7 vCPU-minutes.", "A calculation may also rest on runs that weren't added for it."]}}